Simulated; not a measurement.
{"formula": "ZrPd3Zn2", "space_group": "P4/mmm", "property": "plasma frequency and Fermi velocity", "method": {"name": "r²SCAN", "program": "The DFT code and BoltzTraP2 26.3.1", "known_error": "In our tests on 28 metals, its plasma frequencies missed the measured ones by 13% in the median and were mostly too high, most of all in the magnets Fe and FeSn, at 1.7 and 2.6 times the measured."}, "notes": ["BoltzTraP2 interpolated the bands from 13671 irreducible k-points. The sums over the Fermi surface are at 300 K, without spin–orbit coupling. The plasma frequency is Drude's, unscreened. All electrons are taken to have one mean free path λ, which isn't calculated. Correlations that make electrons heavier are left out.", "These are the figures of the magnetic order that is given, and can change much with that order."], "caution": "The crystal's structure or ground state is in some doubt; see the notes after the results.", "structure": {"cell": {"a": 2.998, "c": 10.225}, "sites": [["Zr", "1a", 0, 0, 0], ["Pd", "1d", 0.5, 0.5, 0.5], ["Pd", "2h", 0.5, 0.5, 0.195], ["Zn", "2g", 0, 0, 0.3464]], "relaxed_in": "r²SCAN", "starting_structure": "a calculated one from the Alexandria database"}, "values": {"plasma_frequency_eV": 4.85, "rms_fermi_velocity_1e5_m_per_s": 5.92, "resistivity_times_mean_free_path_1e-16_ohm_m2": 13.2, "lowest_plasma_frequency_eV": 4.4, "highest_plasma_frequency_eV": 5.06, "resistivity_times_mean_free_path_along_best_axis_1e-16_ohm_m2": 11.2, "resistivity_times_mean_free_path_along_worst_axis_1e-16_ohm_m2": 20.7}, "ground_state": {"method": "r²SCAN", "program": "dft", "energy_above_hull_meV_per_atom": 58, "magnetic_order": "antiferromagnetic", "kind_of_order_is_decided_in_this_method": false}, "notes_on_the_results": {"notes": ["The plasma frequency is 5.06 eV in the ab plane and 4.40 along c, with a root mean square of 4.85. On their own k-mesh, these sums have 0.39 states per eV and atom at the Fermi level.", "The resistivity times λ is 11.2 × 10⁻¹⁶ Ω m² in the ab plane and 20.7 along c, with a harmonic mean of 13.2.", "The remaining notes are on the crystal's structure and ground state.", "The magnetic order is undecided, since the lowest states are too close to rank with confidence. DFT often gives a metal weak moments that the real one lacks, so this one's may not be real."]}, "run_times": {"this_property": ["r²SCAN single point with band energies, 55 runs (12 atoms, 576 k-points, spin-polarised): from 19 s (bands at 135 k-points) to 1.8 min (bands at 320 k-points) on 16 vCPUs, summing to 40 min.", "BoltzTraP2, band interpolation and Boltzmann transport, 5 runs (12 atoms, 24 bands): from 13 s (63 irreducible k-points) to 50 s (1,863 irreducible k-points) on 4 vCPUs (AMD EPYC), summing to 2.0 min.", "BoltzTraP2, band interpolation and Boltzmann transport, 2 runs (12 atoms, 24 bands): 2.1 min (4,950 irreducible k-points) and 16 min (13,671 irreducible k-points) on 32 vCPUs.", "Together these used 21 vCPU-hours."]}}